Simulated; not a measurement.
{"formula": "Na2UTiSe4", "space_group": "P2/m", "property": "band gap", "method": {"name": "HSE06, without phonons or spin–orbit coupling", "program": "dft", "known_error": "We have no test on such magnets, and in our tests on four magnetic dioxides of actinides HSE06 missed the measured gap by 0.3 eV on average."}, "notes": ["The least direct gap is taken within one spin.", "HSE06's band edges were sought on its k-mesh, at points where the ground state's bands lie at or near their edges, and where its own levels pointed to a narrower gap. So a place that symmetry doesn't fix is usually taken from those bands, and is only rough.", "HSE06 can hold up moments and open a false gap in a compound that is really a metal, as many with one d electron or a mixed valence are.", "Spin–orbit coupling, which is left out, splits a partly filled f shell, and may change this gap markedly.", "Coordinates of k are in the reciprocal axes of the conventional cell.", "The remaining notes are on the crystal's structure and ground state.", "A partly filled 5f shell has several states in r²SCAN, and a calculation can end in one that is up to 0.1 eV per atom above the lowest, with another gap and another ranking of the magnetic orders.", "The ground state's moments on uranium are the spins alone, without the orbital moments that spin–orbit coupling brings. The real moments on uranium, and their order, may be quite different, or they may vanish.", "r²SCAN puts the filled 5f levels of uranium too high and the empty ones too low, so the real gap may be much wider than r²SCAN's.", "r²SCAN can choose the wrong magnetic order, or give one to a crystal that really has none."], "caution": "The crystal's structure or ground state is in some doubt; see the notes after the results.", "values": {"band_gap_eV": 1.12, "gap_type": "indirect, but nearly direct", "valence_top_at": "zone-boundary point k = (0.5, 0, 0)", "conduction_bottom_at": "Γ", "least_direct_gap_eV": 1.14, "band_gap_with_spin_orbit_eV": null}, "structure": {"cell": {"a": 6.875, "b": 4.032, "c": 7.348, "beta": 108.24}, "sites": [["Na", "1a", 0, 0, 0], ["Na", "1e", 0.5, 0.5, 0], ["U", "1f", 0, 0.5, 0.5], ["Ti", "1g", 0.5, 0, 0.5], ["Se", "2m", 0.2586, 0, 0.7353], ["Se", "2n", 0.2763, 0.5, 0.2836]], "relaxed_in": "r²SCAN", "starting_structure": "a calculated one from the Alexandria database"}, "ground_state": {"method": "r²SCAN", "program": "dft", "energy_above_hull_meV_per_atom": 10, "band_gap_eV": 0.22, "band_gap_with_spin_orbit_eV": 0.2, "magnetic_order": "ferromagnetic", "kind_of_order_is_decided_in_this_method": false}, "notes_on_the_results": {"notes": ["Both edges belong to the majority spin.", "HSE06 with spin–orbit coupling isn't set up here for magnets. The change that the coupling makes in r²SCAN would leave a gap of 1.10 eV, but what it does to this partly filled shell there needn't hold in HSE06.", "The remaining notes are on the crystal's structure and ground state.", "The magnetic order is undecided, since the lowest states are too close to rank with confidence."]}, "run_times": {"this_property": ["HSE06 single point with band energies, 2 runs (8 atoms, 45 k-points, bands at 13 k-points, spin-polarised): 6.5 to 8.2 min each on 16 vCPUs (Intel Xeon).", "PBEsol+U single point, 2 runs (8 atoms, 12 k-points, spin-polarised): 15 to 26 s each on 4 vCPUs (Intel Xeon).", "PBEsol+U search for the lowest filling of the orbitals (8 atoms, 12 k-points, spin-polarised, light settings): 3.3 min on 4 vCPUs (Intel Xeon).", "Together these used 4.2 vCPU-hours."]}}